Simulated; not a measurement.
{"formula": "K6Co2O5", "space_group": "P4_2/mnm", "property": "surface energy and band edges", "of": {"face": "(1 1 1)", "terminations": ["K2O, with K at 0.61 Å beneath it as cut", "K, with K at 0.33 Å and 2 K at 0.47 Å beneath it as cut"]}, "method": {"name": "r²SCAN+U (U = 2.3 eV on Co) on a slab, with HSE06 for the band edges that are marked so", "program": "dft", "known_error": "Magnets with a gap are untested, and on ten faces of other crystals ionisation energies were on average 0.8 eV too low in r²SCAN and 0.4 eV off in HSE06, and up to 1.7 and 1.1 too low. No slab in those tests had a U."}, "notes": ["The slab was started in the crystal's magnetic order, and no other was tried at the face.", "The band edges are the crystal's own, and leave out the face's states in the gap, which either side may hold.", "The moments are sizes, for each element's outermost atoms, however deep those lie. Each is within a sphere whose radius is about 0.4 of its atom's shortest bond, so a change in that bond at the face changes the value by that alone.", "The cut breaks 12.7 K–O (2.58 to 3.04 Å) and 0.8 Co–O (1.92 Å) bonds per nm², for the two new faces together.", "The slab's two sides differ, so its energy and stress are their means, and any pair of numbers is in the order of the terminations.", "The slab is bare and stoichiometric. A learned potential (PET-OMat) chose its cut and starting positions, from which r²SCAN+U relaxed it, with its middle held. A reconstruction may have been missed.", "The remaining notes are on the crystal's structure and ground state.", "In our tests on oxides, the gap in r²SCAN with a U missed measured ones by 0.5 eV on average, and was about as often too wide as too narrow.", "r²SCAN+U can choose the wrong magnetic order, or give one to a crystal that really has none."], "caution": "Some of these results are doubtful; see the notes after them.", "values": {"mean_surface_energy_J_per_m2": 0.34, "ionisation_energy_eV": [1.93, 2.0], "electron_affinity_eV": [-0.09, -0.02], "ionisation_energy_hse06_eV": [2.42, 2.51], "electron_affinity_hse06_eV": [-0.41, -0.32], "filled_surface_states_above_valence_top_eV": 0.23, "empty_surface_states_below_conduction_bottom_eV": 0.99, "mean_tensile_surface_stress_averaged_over_directions_N_per_m": 0.4, "outer_atoms_move_out_from_slab_middle_A": [{"K": -0.17, "O": 0.02}, {"K": -0.44}], "moment_within_spheres_of_topmost_atoms_μB": [{"Co": 2.33}, {"Co": 2.3}], "their_moment_within_spheres_in_the_crystal_μB": [{"Co": 2.34}, {"Co": 2.34}]}, "structure": {"cell": {"a": 6.545, "c": 11.919}, "sites": [["K", "4d", 0, 0.5, 0.25], ["K", "4e", 0, 0, 0.2182], ["K", "4f", 0.3204, 0.3204, 0], ["Co", "4g", 0.2076, 0.7924, 0], ["O", "2a", 0, 0, 0], ["O", "8j", 0.2094, 0.2094, 0.3617]], "relaxed_in": "r²SCAN+U (U = 2.3 eV on Co)", "starting_structure": "a measured one from the Crystallography Open Database", "slab": {"atoms": 130, "thickness_A": 21.6, "surface_cell": {"a": 9.26, "b": 13.6, "gamma": 70.1}}}, "ground_state": {"method": "r²SCAN+U", "program": "dft", "energy_above_hull_meV_per_atom": 0, "magnetic_order": "antiferromagnetic"}, "notes_on_the_results": {"notes": ["Those differ slightly, which adds to the error of any difference between the runs, and can by itself fail a check.", "The lowest of the face's empty states lies only 0.90 eV under the lower of the two vacuum levels. If it's on that side, it may reach well outside the face.", "In HSE06 the crystal and the slab may have their open shells in different states, so its band edges are less sure.", "In the slab's middle, the orbitals that have a U started from the crystal's own filling. Near its faces they went on from a thinner slab's, which had started from that too. The free atoms were slightly shaken. Some or all of the outer Co ions ended in another filling than the crystal's. The outer ions' other fillings weren't searched, and one may lie lower."]}, "run_times": {"this_property": ["The learned potential PET-OMat, first guess at the structure, which DFT may not use (26 atoms): 12 s on 4 vCPUs (Intel Xeon).", "The learned potential PET-OMat, screening and relaxations of candidate slabs, 4 runs: from 2.4 min (at most 96 atoms, 1 face) to 6.4 min (at most 200 atoms, 5 faces) on 16 vCPUs, summing to 19 min.", "r²SCAN+U single point, 18 runs (spin-polarised): from 29 s (26 atoms, 32 k-points) to 23 min (130 atoms, 9 k-points, cell with vacuum) on 16 vCPUs, summing to 90 min.", "r²SCAN+U relaxation in a fixed cell, 12 runs (spin-polarised): from 2.0 min (26 atoms, 32 k-points, 7 steps) to 28 min (130 atoms, 6 k-points, cell with vacuum, 7 steps) on 16 vCPUs, summing to 2.6 h.", "r²SCAN+U single point with band energies, 3 runs (130 atoms, bands at 14 k-points, spin-polarised, cell with vacuum): from 16 min (6 k-points) to 24 min (12 k-points) on 16 vCPUs (Intel Xeon), summing to 60 min.", "r²SCAN+U single point with band energies (26 atoms, 18 k-points, bands at 1 k-point, spin-polarised): 50 s on 4 vCPUs (Intel Xeon).", "HSE06 single point with band energies (26 atoms, 18 k-points, bands at 1 k-point, spin-polarised): 2.0 min on 16 vCPUs (Intel Xeon).", "HSE06 single point, with its SCF unconverged, 3 runs (78 atoms, 4 k-points, spin-polarised, cell with vacuum): 26 to 38 min each on 32 vCPUs (Intel Xeon), summing to 1.7 h.", "HSE06 single point, 2 runs (78 atoms, 4 k-points, spin-polarised, cell with vacuum): 6.0 to 6.8 h each on 32 vCPUs (Intel Xeon).", "r²SCAN+U single point, with its SCF unconverged (130 atoms, 9 k-points, spin-polarised, cell with vacuum): 3.2 h on 32 vCPUs (Intel Xeon).", "r²SCAN+U single point, 2 runs (130 atoms, spin-polarised, cell with vacuum): 40 min (6 k-points) and 8.2 h (9 k-points) on 32 vCPUs.", "r²SCAN+U single point, out of memory (130 atoms, 36 k-points, spin-polarised, cell with vacuum): 1.9 min on 32 vCPUs (Intel Xeon).", "HSE06 single point, unfinished (78 atoms, 4 k-points, spin-polarised, cell with vacuum): 5.0 h on 32 vCPUs (Intel Xeon).", "Together these used 1100 vCPU-hours.", "These runs were for 5 cuts of its faces together."]}}